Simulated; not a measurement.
{"formula": "Ca2MgRuO6", "space_group": "P2_1/c", "property": "Mössbauer parameters", "of": {"nucleus": "99Ru"}, "method": {"name": "r²SCAN", "program": "dft", "known_error": "In our tests its isomer shifts missed 11 measured ones by 0.06 mm/s on average, of a range of 1.9."}, "notes": ["The parameters are for atoms at rest. Velocities are for the γ ray of 89.4 keV. The coupling is eQVzz, for the excited level's tabulated quadrupole moment Q of +231 mb (Stone, IAEA, INDC(NDS)-0833, 2021).", "The hyperfine field rests on the calculated magnetic order, leaves out its orbital and dipolar parts, which can be as large, and isn't given as a value. In our tests on two oxides, with parallel spins, it was 0.9 and 2.9 times the measured one.", "The isomer shift is against Ru metal, from the density at the nucleus by a straight line that is fitted to the measured shifts of 11 sites. Four of those are complex ions, which we calculated in salts of our own choice. We haven't compared this nucleus's calculated couplings with measured ones.", "The gradients are those of the magnetic state, whose order, uneven filling of the orbitals or slight distortion can give a site a gradient or an asymmetry that the structure's symmetry forbids.", "The gradient at Ru depends on how its open d shell is filled, which spin–orbit coupling, left out here, can change. In our tests on four salts of Fe with nearly degenerate d orbitals, the splittings were mostly 1.6 to 3 times too large.", "The remaining notes are on the crystal's structure and ground state.", "Without a U, r²SCAN can turn an insulating oxide or halide with moments into a metal.", "r²SCAN can give a metal moments that are too large, or that the real one lacks, and can choose the wrong order."], "caution": "The crystal's structure or ground state is in some doubt; see the notes after the results.", "structure": {"cell": {"a": 5.368, "b": 5.527, "c": 9.341, "beta": 125.1}, "sites": [["Ca", "4e", 0.2609, 0.0545, 0.7483], ["Mg", "2a", 0, 0, 0], ["Ru", "2d", 0.5, 0, 0.5], ["O", "4e", 0.1716, 0.0244, 0.2586], ["O", "4e", 0.2563, 0.6962, 0.0446], ["O", "4e", 0.3559, 0.2148, 0.0472]], "relaxed_in": "r²SCAN", "starting_structure": "a calculated one from the Alexandria database"}, "values": {"sites": {"Ru": {"isomer_shift_mm_per_s": 0.32, "quadrupole_coupling_mm_per_s": -0.34, "Vzz_1e21_V_per_m2": -4.36, "asymmetry": 0.59, "Vzz_axis": "at 52° to its shortest bond (to O)", "contact_hyperfine_field_T": null}}}, "ground_state": {"method": "r²SCAN", "program": "dft", "energy_above_hull_meV_per_atom": 0, "magnetic_order": "ferromagnetic"}, "notes_on_the_results": {"notes": ["At Ru the calculation gives a contact hyperfine field of −36.0 T, counted as positive along the crystal's net spin moment.", "By Löwdin's projections, Ru's d orbitals hold 5.89 electrons, and dxy + dx²−y² − (dxz + dyz)/2 − dz² is −0.08, with z along the axis of Vzz. These counts move charge from anions to cations, so they compare only between sites with like neighbours, and to about 0.03 electron. A positive imbalance makes Vzz more positive, but uneven p orbitals, which aren't counted, often outweigh it.", "The remaining notes are on the crystal's structure and ground state.", "The ground state leaves out spin–orbit coupling, which is strong on Ru, and can change or remove the moments, and with them the order and any gap."]}, "run_times": {"this_property": ["r²SCAN single point with electric field gradients, 2 runs (20 atoms, spin-polarised): 52 s (392 k-points) and 1.8 min (840 k-points) on 16 vCPUs (AMD EPYC).", "r²SCAN single point (20 atoms, 480 k-points, spin-polarised): 96 s on 16 vCPUs (AMD EPYC).", "Together these used 67 vCPU-minutes."]}}